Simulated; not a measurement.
{"formula": "BaO2", "space_group": "C2/c", "property": "point defect", "of": {"defect": "Cl on O's site"}, "method": {"name": "r²SCAN supercell at one k-point, searched from several starting structures in PBEsol, corrected for its size, and set against HSE06's band edges", "program": "VASP 6.6.1, with our DFT code for the band edges and the permittivity, and pydefect 0.10.1 for the correction"}, "notes": ["Charges from +1 to −3 were calculated, in a supercell of 54 atoms whose images lie 9.5 Å apart. There, at one mean-value k-point, away from Γ, VASP relaxed 19 defect structures with PBEsol, and then, with r²SCAN, the best at each charge that the defect held. A relaxation stops, often at its first step in the second functional, once it is predicted to gain under 4 meV more in the first or 8 meV in the second, and that gain is counted. One that runs out of steps may have up to 50 meV left. The size correction (after Kumagai and Oba) uses a static permittivity of 13.2 to 19.2 by axis.", "Only the nearest neighbours are listed, so longer bonds may be left out.", "The remaining notes are on the crystal's structure and ground state.", "The gap in r²SCAN is typically 20 to 30% too narrow, by our tests."], "caution": "Some of these results are doubtful; see the notes after them.", "values": {"stable_charges": null, "transition_levels": null, "formation_energy_with_fermi_level_at_valence_band_top_eV": null, "formation_energy_with_fermi_level_in_mid_gap_eV": null}, "structure": {"cell": {"a": 6.978, "b": 4.308, "c": 6.764, "beta": 101.95}, "sites": [["Ba", "4e", 0, 0.1712, 0.25], ["O", "8f", 0.1882, 0.371, 0.9433]], "relaxed_in": "r²SCAN", "starting_structure": "a calculated one from the Alexandria database"}, "ground_state": {"method": "r²SCAN", "program": "our DFT code", "energy_above_hull_meV_per_atom": 32, "magnetic_order": "none"}, "notes_on_the_results": {"notes": ["The band edges are HSE06's, by our DFT code, 5.0 eV apart. Aligned by the mean electrostatic potential, HSE06's valence-band top lies 0.82 eV below r²SCAN's, and its conduction-band bottom 0.34 eV above r²SCAN's, whose gap is 3.83 eV with the supercell's settings. Unless it is said below, a deep level stays put while those edges move, so its depth changes by that edge's shift.", "The defect's levels aren't settled, since at a charge of 0 a run didn't finish or didn't settle, and at a charge of −2 and −3 the whole cell rearranged. Started from the same rearrangement, the perfect supercell gains nothing that matters in PBEsol, so the rearrangement is the defect's own, and reaches too far for this cell.", "The study goes on without counting those runs of the defect, so none of the numbers below is settled. As the Fermi level rises through the gap, the defect's charge goes from +1 to 0, then −1, then −3. (+1/0) isn't settled: it comes out 1.51 eV above the valence-band top and 3.48 eV below the conduction-band bottom, but would move towards the trapped hole's level by as much as that one is too deep. The crossing (+1/−1) doesn't depend on that, and lies 1.63 eV above the valence-band top. (0/−1) lies 1.74 eV above the valence-band top and 3.25 eV below the conduction-band bottom: its hole traps itself on a pair of O that were 2.71 Å apart. That comes from the closed shell's own orbital, counted from the band edge, which avoids the self-interaction that spreads such a carrier. This level moves with that edge, so HSE06's shift is no part of its depth. (−1/−3) lies 2.87 eV above the valence-band top and 2.12 eV below the conduction-band bottom. It takes more than one electron at once (negative U), and there the charge −2 lies 0.14 eV higher.", "At a charge of +1, it has 6 Ba at 2.92 to 3.53 Å and 4 O at 3.11 to 3.43 Å, where O had 3 O at 1.46 to 3.56 Å and 5 Ba at 2.57 to 2.97 Å, and lies 0.6 Å off the site, and one O atom has moved 2.4 Å away from the defect's site. At a charge of −1, it has 6 Ba at 2.95 to 3.53 Å and 7 O at 2.97 to 3.54 Å, where O had 6 O at 1.46 to 3.63 Å and 5 Ba at 2.57 to 2.97 Å, and one O atom has moved 2.1 Å away from the defect's site. At a charge of −3, it has 6 O at 2.67 to 3.25 Å and 5 Ba at 2.81 to 3.16 Å, where O had 1 O at 1.46 Å and 4 Ba at 2.57 to 2.97 Å, and lies 1.1 Å off the site, and one Ba atom has moved 1.0 Å away from the defect's site. At a charge of 0 the defect has the trapped hole. It is shared by two O, which close from 2.71 to 2.22 Å and hold 50% and 29% of its orbital.", "Formation energy, not settled: 1.94 eV with the Fermi level in mid-gap (1.19 eV at the valence-band top and −4.79 eV at the conduction-band bottom), with chemical potentials, counted from the elements at 0 K, of −2.14 eV for Cl and −0.65 eV for O, in equilibrium with solid BaO from the Materials Project and solid Ba₂OCl₂ (structure by analogy). By these energies the crystal can't form from O₂ at 1000 K and 1 bar (−1.10 eV for O), so the growth that needs the least of that gas is taken, whether or not it is the best. Where the energy is below zero, the defect would form until it had moved the Fermi level.", "At a charge of −3 the defect can capture a hole from the valence-band top, which frees 2.73 eV. Its luminescence isn't settled, since its levels aren't, so these numbers are only for information. The atoms then move, by 7.1 amu^½ Å in mass-weighted distance, and give 1.35 eV to phonons, so the emission peaks at 1.38 eV. Of that relaxation, 0.41 eV is the correction for the cell's size, mostly for the ions' polarisation beyond it. The motion and its forces are only those within the cell. By the forces that set off that motion, the phonons' mean energy is 24 meV, and so the Huang–Rhys factor is 56. That makes the band 0.42 eV wide at half its height in the cold, and 0.64 eV at 300 K. The two states' parabolas cross 0.35 eV up, which is the classical barrier to capture without light. Any error in HSE06's gap passes into these energies. This capture is at the level (−2/−3), 2.73 eV above the valence-band top and 2.26 eV below the conduction-band bottom. That isn't among the levels above, since the state at a charge of −2 misses being stable by 0.14 eV where it comes nearest. In that state, with one unpaired electron and 88% of the atoms' spin on two O, it has 5 O at 2.67 to 3.21 Å and 5 Ba at 2.76 to 3.22 Å, where O had 2 O at 1.46 to 3.09 Å and 4 Ba at 2.57 to 2.97 Å, and lies 1.1 Å off the site, and one Ba atom has moved 0.7 Å away from the defect's site.", "At a charge of 0, −2 and −3 at least one starting structure didn't settle, or rearranged the whole cell, and is left out.", "These further numbers aren't settled. States at a charge of −2 and −3 aren't counted, since the whole cell rearranged. If they are counted, then by r²SCAN's own states, at +1, 0, −1, −2 and −3, without the trapped one, (−1/−3) lies 2.47 eV above the valence-band top, and the uncounted state at a charge of −2 misses being stable by 0.18 eV. The formation energy in mid-gap is then 1.90 eV, under the conditions of growth that favour the defect most.", "The remaining notes are on the crystal's structure and ground state.", "The crystal lies 32 meV per atom above another structure of this formula, a measured one (COD 9013413) in space group I4/mmm."], "on_the_method": {"known_error": "Twenty donors' levels were 0.15 eV from measured ones on average, but the seven deeper than 0.1 eV were 0.4 off and the worst 1.4; formation energies were 0.5 eV off for Schottky and Frenkel pairs, nearly all in halides, and a like calculation of neutral oxygen vacancies was 0.8 eV off."}}, "run_times": {"this_property": ["Our DFT code, r²SCAN single point (6 atoms, 96 k-points): 5 s on 4 vCPUs (AMD EPYC).", "Our DFT code, HSE06 single point with band energies (6 atoms, 63 k-points, bands at 3 k-points): 26 s on 16 vCPUs (AMD EPYC).", "Our DFT code, r²SCAN single point with band energies (6 atoms, 196 k-points, bands at 4 k-points): 9 s on 4 vCPUs (AMD EPYC).", "Our DFT code, r²SCAN DFPT Γ-point phonons, permittivity and Born charges with their ground state (6 atoms, 96 k-points, further k-points of its own for the field's response): 13 s on 16 vCPUs (AMD EPYC).", "pydefect, finite-size charge corrections, 39 runs: 2 to 4 s each on 4 vCPUs, summing to 1.7 min.", "Its runs, timed or not, include those on the perfect crystal, and any on an element, but not those behind its hull of competing phases."]}}